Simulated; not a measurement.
{"material": "amorphous SiO₂/largely crystalline HfO₂ with an oxide layer of 50% Be and 50% La, at 3.6×10¹⁴ cations/cm²", "family": "thinner and thicker dipole layers between amorphous silica and largely crystalline hafnia", "design": {"dopant": "La", "codopant": "Be", "share": 50, "cations": 4}, "added_cations_1e14_per_cm2": {"Be": 1.81, "La": 1.81}, "method": "Learned potentials made this structure. NEP89 quenched the two films, and PET-MAD relaxed them, and then, with every mass set to 25 u, melted the middle of the stack at 5000 K, held it at 3200 K for 4.5 ps, cooled it to 1400 K in 9 ps and then to 100 K, and relaxed it. r²SCAN at 500 eV (PAW, Γ point, dipole correction) then relaxed it for up to 12 steps, towards 0.12 eV/Å. Atoms tagged 0 stayed where the potentials put them, and those tagged 2 moved as one body. The undoped stacks' and crystalline oxides' values were calculated beforehand in the DFT code, with the same PAW files. A threshold shift is the vacuum step of a blank, which is the same stack with a layer of HfO₂, less this stack's. The blank's layer has as many cations as this one. What HSE06 adds to the blank is taken from a blank with eight. No cell was tested for whether bonds still join the silica to the hafnia.", "check_against_measurements": "At this dose the method failed its check. With La, Al and Y, mean shifts from the blank were 0.165 V off, where predicting no shift gives 0.166, though the three came out in the measured order. From the stack with no layer, which wasn't the check's zero, they were 0.05 V off. The measured values were interpolated or scaled from other doses, and the other elements and quantities are unchecked at this one. No measured shift was compared for Be. Measured with La alone, in other stacks: −55 mV for each 10¹⁴/cm² (Suarez-Segovia et al., IEEE Electron Device Letters), and −0.35 V from a cap of unknown dose (Sato et al., VLSI Symposium 2008).", "limits": "There is no silicon channel, gate metal or fixed charge, and the layer was put at the interface by hand. The potentials have no explicit long-range electrostatics. PET-MAD's energies favour large dipoles more than r²SCAN's do, so it probably exaggerates differences between layers. The slab's free faces can set its gap. The melt's height is fixed by an assumed volume for each oxide, which the added thickness mostly repeats.", "note": "This is one small glass. Its step scatters from glass to glass by 0.6 to 1.2 V, depending on the layer, so only the mean of many is a prediction. A state's shares are as the DFT code divides it among the atoms, and another division would give other shares.", "zero_of_the_shifts": "The blank only adds HfO₂ to HfO₂, which should shift nothing, yet its vacuum step lies 0.21 ± 0.05 V from that of the stack with no layer, for an unknown cause. So the zero of these shifts is unsure by about that much, and those from the blank were mostly more negative than the measured ones.", "threshold_shift_of_all_cells_V": {"mean": -0.301, "standard_error": 0.077, "cells": 127, "mean_from_the_stack_with_no_layer": -0.089}, "r2SCAN": {"vacuum_step_hafnia_less_silica_eV": -1.661, "slab_gap_eV": 4.204, "highest_filled_state_shares": {"Si": 0.03, "O": 0.95, "Hf": 0.0, "La": 0.0, "Be": 0.02}, "lowest_empty_state_shares": {"Si": 0.0, "O": 0.03, "Hf": 0.0, "La": 0.96, "Be": 0.0}, "threshold_shift_V": 0.084, "largest_force_left_eV_per_angstrom": 0.069, "dopants": {"Be": {"effective_coordination_number": 2.71, "oxygen_bond_angstrom": 1.528, "share_of_its_oxygens_on_Si": 1.0, "share_of_its_oxygens_on_Hf": 0.17}, "La": {"effective_coordination_number": 5.34, "oxygen_bond_angstrom": 2.478, "share_of_its_oxygens_on_Si": 0.64, "share_of_its_oxygens_on_Hf": 0.73}}, "Si_O_Si_bridges": 37, "oxygens_on_one_Si": 22, "O_O_bonds": 0}, "structure_from_the_learned_potentials": {"cell_angstrom": [10.5, 10.5, 28.0], "elements": "Si O O O O Si O Si O O O O O O O O Si O O O O Si Si O Si Si Si Si O O O O O O O O O Si O O O Si Si O O O Si O Si Si Si Si O O Si O O O O O O O Si Si O O Si Si O Si O O O O O O O Hf O O O O O O Hf Hf Hf Hf Hf Hf Hf O O Hf Hf Hf Hf Hf Hf Hf Hf Hf Hf O O O O O Hf O O O Hf O O Hf O O O O O O O O O O O O O Hf O O Hf O O O O O Hf O O O O O La O O O La O O Be Be", "tags": "000001100110010111111111100010001000000110111110011101001001010011111110221112121112121112222121111112212212211121221112221222122211222211122112111111111", "positions_angstrom": [[9.438, 1.567, 7.587], [3.667, 6.087, 7.746], [10.252, 8.343, 5.966], [7.912, 2.169, 7.74], [0.241, 3.894, 8.868], [2.635, 8.791, 13.012], [5.587, 8.921, 11.093], [0.986, 3.529, 7.495], [6.335, 0.138, 7.501], [2.532, 2.528, 13.212], [4.606, 3.875, 9.765], [3.45, 8.221, 9.27], [4.907, 9.695, 5.61], [1.472, 8.434, 14.192], [9.073, 8.654, 8.466], [8.1, 2.093, 13.152], [2.285, 6.105, 11.678], [7.683, 10.17, 12.652], [1.326, 5.768, 10.402], [2.492, 10.365, 12.586], [9.825, 6.243, 13.43], [6.267, 7.466, 11.017], [9.54, 4.757, 12.847], [10.495, 3.677, 13.58], [10.422, 5.106, 9.9], [6.342, 1.71, 7.857], [2.511, 9.424, 8.68], [1.383, 8.343, 6.17], [7.671, 0.452, 15.968], [2.467, 2.821, 7.617], [5.47, 8.047, 7.55], [5.261, 2.635, 7.04], [6.195, 3.082, 11.652], [9.355, 0.16, 6.806], [1.267, 4.969, 6.821], [10.402, 2.577, 6.731], [9.43, 6.233, 9.206], [3.481, 10.419, 6.021], [10.253, 1.352, 8.981], [1.646, 10.287, 9.766], [5.442, 6.548, 9.78], [2.72, 5.62, 6.5], [3.372, 1.279, 12.675], [9.674, 4.569, 11.231], [5.954, 1.7, 9.426], [6.234, 6.823, 12.484], [8.907, 0.72, 12.745], [7.583, 8.795, 6.221], [6.082, 9.27, 6.686], [5.139, 2.576, 10.505], [3.297, 6.553, 16.844], [9.175, 7.794, 9.778], [2.229, 6.995, 5.736], [5.98, 3.572, 14.248], [9.071, 9.065, 6.877], [2.196, 9.582, 5.451], [9.128, 8.655, 15.194], [1.453, 8.596, 7.776], [3.56, 4.339, 5.833], [7.79, 7.6, 10.544], [3.37, 10.364, 7.662], [10.098, 8.96, 10.519], [4.518, 7.212, 8.559], [3.714, 2.834, 6.52], [9.888, 0.814, 11.424], [3.786, 5.686, 11.504], [7.718, 9.359, 15.538], [7.006, 3.265, 13.016], [4.012, 1.619, 11.204], [0.046, 0.07, 10.122], [4.757, 0.832, 13.54], [3.457, 1.497, 5.59], [0.32, 9.767, 20.522], [3.824, 1.993, 20.73], [7.919, 4.626, 13.145], [9.929, 0.453, 13.969], [8.61, 0.694, 18.598], [7.322, 0.52, 22.111], [2.303, 5.754, 17.965], [7.318, 9.766, 20.524], [5.346, 0.342, 17.759], [7.554, 5.945, 16.682], [1.991, 3.327, 18.855], [5.57, 6.927, 22.542], [7.479, 4.584, 18.236], [3.822, 0.519, 22.11], [8.992, 1.961, 17.186], [7.033, 9.94, 18.438], [0.925, 6.451, 14.613], [2.071, 8.358, 21.007], [9.071, 3.111, 21.026], [9.069, 4.485, 22.496], [2.072, 1.67, 22.546], [9.145, 7.29, 17.16], [5.571, 8.357, 21.006], [0.441, 9.709, 18.46], [0.502, 9.931, 15.215], [5.75, 9.603, 12.945], [3.825, 4.232, 18.36], [1.894, 1.851, 16.949], [3.806, 9.501, 18.387], [7.32, 5.777, 22.121], [3.82, 5.778, 22.121], [3.646, 2.878, 16.834], [9.07, 6.926, 22.542], [5.569, 9.732, 22.474], [2.15, 0.598, 15.459], [2.069, 4.485, 22.495], [5.572, 3.109, 21.027], [5.555, 8.589, 18.983], [9.248, 5.836, 18.59], [2.025, 8.56, 18.988], [0.32, 5.776, 22.12], [0.037, 0.588, 16.897], [3.819, 4.517, 20.542], [0.322, 0.52, 22.11], [7.444, 8.613, 16.996], [6.487, 8.793, 14.662], [2.776, 6.191, 15.37], [0.32, 4.518, 20.54], [5.57, 4.485, 22.495], [7.321, 4.519, 20.54], [0.434, 8.522, 16.845], [0.321, 1.995, 20.731], [9.074, 9.73, 22.475], [2.07, 6.926, 22.54], [3.628, 8.116, 16.977], [3.821, 7.241, 20.725], [0.32, 7.24, 20.723], [9.071, 8.356, 21.007], [9.086, 3.35, 18.774], [7.39, 3.115, 16.814], [2.073, 3.109, 21.027], [9.072, 1.669, 22.548], [7.32, 7.24, 20.724], [7.323, 1.995, 20.732], [2.257, 0.468, 18.31], [0.27, 3.149, 16.87], [0.418, 4.705, 18.212], [5.574, 1.67, 22.549], [2.072, 9.732, 22.475], [5.678, 3.652, 18.857], [9.203, 8.549, 18.847], [3.816, 9.766, 20.522], [6.212, 6.082, 14.597], [2.132, 7.711, 11.914], [4.648, 5.638, 17.119], [4.106, 8.518, 13.54], [5.522, 1.86, 15.781], [0.054, 5.918, 16.359], [1.793, 5.294, 13.04], [4.601, 5.204, 10.385], [1.495, 3.65, 13.243]]}, "structure_after_r2SCAN": {"cell_angstrom": [10.5, 10.5, 28.0], "elements": "Si O O O O Si O Si O O O O O O O O Si O O O O Si Si O Si Si Si Si O O O O O O O O O Si O O O Si Si O O O Si O Si Si Si Si O O Si O O O O O O O Si Si O O Si Si O Si O O O O O O O Hf O O O O O O Hf Hf Hf Hf Hf Hf Hf O O Hf Hf Hf Hf Hf Hf Hf Hf Hf Hf O O O O O Hf O O O Hf O O Hf O O O O O O O O O O O O O Hf O O Hf O O O O O Hf O O O O O La O O O La O O Be Be", "tags": "000001100110010111111111100010001000000110111110011101001001010011111110221112121112121112222121111112212212211121221112221222122211222211122112111111111", "positions_angstrom": [[9.438, 1.567, 7.587], [3.667, 6.087, 7.746], [10.252, 8.343, 5.966], [7.912, 2.169, 7.74], [0.241, 3.894, 8.868], [2.689, 8.771, 12.964], [5.615, 8.892, 11.061], [0.986, 3.529, 7.495], [6.335, 0.138, 7.501], [2.571, 2.507, 13.197], [4.649, 3.854, 9.695], [3.45, 8.221, 9.27], [4.907, 9.695, 5.61], [1.534, 8.405, 14.129], [9.073, 8.654, 8.466], [8.114, 2.098, 13.133], [2.306, 6.089, 11.632], [7.713, 10.173, 12.659], [1.301, 5.773, 10.395], [2.555, 10.346, 12.535], [9.918, 6.244, 13.349], [6.287, 7.43, 10.993], [9.579, 4.75, 12.819], [10.548, 3.686, 13.556], [10.41, 5.099, 9.892], [6.342, 1.71, 7.857], [2.511, 9.424, 8.68], [1.383, 8.343, 6.17], [7.747, 0.355, 15.889], [2.467, 2.821, 7.617], [5.47, 8.047, 7.55], [5.261, 2.635, 7.04], [6.234, 3.139, 11.62], [9.355, 0.16, 6.806], [1.267, 4.969, 6.821], [10.402, 2.577, 6.731], [9.43, 6.233, 9.206], [3.481, 10.419, 6.021], [10.253, 1.352, 8.981], [1.657, 10.295, 9.763], [5.468, 6.532, 9.748], [2.72, 5.62, 6.5], [3.418, 1.268, 12.65], [9.662, 4.531, 11.206], [5.993, 1.68, 9.434], [6.21, 6.769, 12.446], [8.934, 0.729, 12.74], [7.583, 8.795, 6.221], [6.082, 9.27, 6.686], [5.185, 2.588, 10.485], [3.35, 6.44, 16.781], [9.191, 7.793, 9.776], [2.229, 6.995, 5.736], [6.006, 3.564, 14.221], [9.071, 9.065, 6.877], [2.196, 9.582, 5.451], [9.209, 8.588, 15.084], [1.453, 8.596, 7.776], [3.56, 4.339, 5.833], [7.818, 7.585, 10.565], [3.37, 10.364, 7.662], [10.118, 8.961, 10.51], [4.518, 7.212, 8.559], [3.714, 2.834, 6.52], [9.906, 0.814, 11.421], [3.785, 5.635, 11.406], [7.796, 9.268, 15.445], [7.044, 3.291, 12.989], [4.06, 1.638, 11.195], [0.058, 0.073, 10.117], [4.805, 0.799, 13.509], [3.457, 1.497, 5.59], [0.412, 9.645, 20.44], [3.916, 1.872, 20.648], [7.966, 4.636, 13.157], [9.96, 0.47, 13.966], [8.623, 0.631, 18.524], [7.414, 0.399, 22.029], [2.376, 5.636, 17.895], [7.41, 9.645, 20.442], [5.431, 0.213, 17.673], [7.59, 5.848, 16.627], [2.073, 3.212, 18.776], [5.662, 6.806, 22.46], [7.551, 4.466, 18.158], [3.914, 0.398, 22.027], [9.069, 1.851, 17.102], [7.125, 9.816, 18.356], [0.974, 6.427, 14.574], [2.163, 8.236, 20.924], [9.163, 2.99, 20.944], [9.161, 4.364, 22.413], [2.164, 1.549, 22.464], [9.196, 7.159, 17.091], [5.663, 8.236, 20.924], [0.566, 9.537, 18.369], [0.545, 9.88, 15.148], [5.791, 9.566, 12.909], [3.902, 4.112, 18.281], [1.977, 1.734, 16.895], [3.916, 9.38, 18.305], [7.412, 5.656, 22.039], [3.912, 5.656, 22.038], [3.736, 2.748, 16.776], [9.162, 6.805, 22.459], [5.661, 9.61, 22.391], [2.206, 0.518, 15.383], [2.161, 4.364, 22.413], [5.664, 2.988, 20.945], [5.652, 8.458, 18.9], [9.311, 5.729, 18.523], [2.135, 8.408, 18.901], [0.412, 5.655, 22.037], [0.118, 0.461, 16.884], [3.911, 4.396, 20.459], [0.414, 0.399, 22.027], [7.538, 8.508, 16.898], [6.539, 8.716, 14.602], [2.832, 6.095, 15.302], [0.412, 4.397, 20.458], [5.662, 4.364, 22.413], [7.413, 4.398, 20.458], [0.524, 8.382, 16.729], [0.413, 1.874, 20.649], [9.166, 9.608, 22.392], [2.162, 6.805, 22.458], [3.729, 7.994, 16.893], [3.913, 7.12, 20.642], [0.412, 7.119, 20.641], [9.163, 8.235, 20.924], [9.178, 3.247, 18.688], [7.475, 3.016, 16.731], [2.165, 2.988, 20.944], [9.164, 1.548, 22.466], [7.412, 7.119, 20.641], [7.415, 1.874, 20.65], [2.356, 0.323, 18.23], [0.354, 3.029, 16.791], [0.477, 4.579, 18.127], [5.666, 1.548, 22.466], [2.164, 9.611, 22.393], [5.756, 3.536, 18.775], [9.284, 8.444, 18.756], [3.908, 9.644, 20.439], [6.124, 6.05, 14.594], [2.204, 7.699, 11.857], [4.707, 5.521, 17.025], [4.151, 8.496, 13.522], [5.614, 1.772, 15.72], [0.112, 5.794, 16.298], [1.859, 5.28, 13.008], [4.636, 5.182, 10.311], [1.55, 3.65, 13.215]]}, "run_times": ["melt and quench of 2 cells with the learned potential PET-MAD, 64 runs (153 atoms): 1,815 to 4,744 s each on 4 vCPUs (AMD EPYC, Intel Xeon).", "r²SCAN relaxation, 127 runs (153 atoms): 96 to 649 s each on 16 vCPUs (AMD EPYC, Intel Xeon).", "HSE06 single point, 4 runs (153 atoms): 370 to 755 s each on 16 vCPUs (AMD EPYC, Intel Xeon)."]}